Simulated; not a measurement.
{"material": "amorphous SiO₂/largely crystalline HfO₂ with an oxide layer of 75% Ga and 25% Ge", "family": "dipole layers between amorphous silica and largely crystalline hafnia", "design": {"dopant": "Ge", "codopant": "Ga", "share": 75}, "added_cations_1e14_per_cm2": {"Ga": 5.44, "Ge": 1.81}, "method": "Learned potentials made this structure. NEP89 quenched the two films, and PET-MAD relaxed them, and then, with every mass set to 25 u, melted the middle of the stack at 5000 K, held it at 3200 K for 4.5 ps, cooled it to 1400 K in 9 ps and then to 100 K, and relaxed it. r²SCAN at 500 eV (PAW, Γ point, dipole correction) then relaxed it for up to 12 steps, towards 0.12 eV/Å. Atoms tagged 0 stayed where the potentials put them, and those tagged 2 moved as one body. The undoped stacks' and crystalline oxides' values were calculated beforehand in the DFT code, with the same PAW files. A threshold shift is the vacuum step of a blank, which is the same stack with a layer of HfO₂, less this stack's.", "check_against_measurements": "This method missed its check: for six elements, differences between mean shifts were 0.32 V off, where 0.25 was allowed and predicting no change gives 0.44. That supports a large change's direction, and not its size. The other quantities are unchecked. No measured shift was compared for Ga. No measured shift was compared for Ge.", "limits": "There is no silicon channel, gate metal or fixed charge, and the layer was put at the interface by hand. The potentials have no explicit long-range electrostatics. PET-MAD's energies favour large dipoles more than r²SCAN's do, so it probably exaggerates differences between layers. The slab's free faces can set its gap. The melt's height is fixed by an assumed volume for each oxide, which the added thickness mostly repeats.", "note": "This is one small glass. Its step scatters from glass to glass by 0.6 to 1.2 V, depending on the layer, so only the mean of many is a prediction. A state's shares are as the DFT code divides it among the atoms, and another division would give other shares.", "zero_of_the_shifts": "The blank only adds HfO₂ to HfO₂, which should shift nothing, yet its vacuum step lies 0.26 ± 0.05 V from that of the stack with no layer, for an unknown cause. So the zero of these shifts is unsure by about that much, and those from the blank were mostly more negative than the measured ones.", "threshold_shift_of_all_cells_V": {"mean": 0.175, "standard_error": 0.072, "cells": 128, "mean_from_the_stack_with_no_layer": 0.44}, "r2SCAN": {"vacuum_step_hafnia_less_silica_eV": -0.332, "slab_gap_eV": 3.284, "highest_filled_state_shares": {"Si": 0.0, "O": 0.95, "Hf": 0.05, "Ge": 0.0, "Ga": 0.0}, "lowest_empty_state_shares": {"Si": 0.09, "O": 0.61, "Hf": 0.04, "Ge": 0.06, "Ga": 0.2}, "threshold_shift_V": -1.294, "largest_force_left_eV_per_angstrom": 0.096, "dopants": {"Ga": {"effective_coordination_number": 4.04, "oxygen_bond_angstrom": 1.862, "share_of_its_oxygens_on_Si": 0.38, "share_of_its_oxygens_on_Hf": 0.43}, "Ge": {"effective_coordination_number": 4.4, "oxygen_bond_angstrom": 1.795, "share_of_its_oxygens_on_Si": 0.22, "share_of_its_oxygens_on_Hf": 0.44}}, "Si_O_Si_bridges": 41, "oxygens_on_one_Si": 14, "O_O_bonds": 0}, "structure_from_the_learned_potentials": {"cell_angstrom": [10.5, 10.5, 29.0], "elements": "Si Si O O Si O O Si O Si Si Si O O O O Si Si O O O O Si O O O O O Si O Si O O O O O Si O Si O Si O O O O O O O O O Si O Si Si Si Si O Si O O O O O Si Si O O O O O O Si O O O O O O Hf O O O O O Hf O O Hf O Hf O O Hf O O O Hf Hf O Hf Hf O O Hf O O O O Hf Hf O Hf Hf Hf O O O O Hf O O O O O O O Hf O Hf Hf O O Hf O O O O Hf Hf Hf O Hf O O O O O O O O O Ge Ga O O Ga Ga O O O Ga Ga Ge Ga O", "tags": "100111101110010111010010101001011010100111000111111010001110000100111010112212212112222221111121121222211212222121211112221111112122212121211122111111111111111111111", "positions_angstrom": [[5.408, 4.588, 14.806], [10.06, 7.42, 6.523], [2.42, 7.739, 7.662], [3.56, 8.282, 10.076], [8.605, 1.148, 12.171], [0.701, 3.41, 9.785], [5.559, 6.884, 10.545], [6.4, 3.985, 7.07], [5.685, 9.743, 10.52], [1.871, 8.14, 14.423], [5.898, 2.101, 13.529], [7.18, 6.887, 6.217], [9.618, 8.591, 7.575], [8.155, 9.362, 17.747], [2.889, 2.609, 8.586], [0.827, 9.787, 10.532], [10.094, 3.612, 10.94], [7.735, 4.636, 9.791], [6.654, 5.325, 6.127], [10.097, 5.053, 11.736], [2.307, 5.9, 5.866], [6.117, 7.909, 5.486], [5.148, 5.374, 11.01], [0.992, 3.598, 7.06], [4.127, 4.452, 10.172], [8.722, 7.001, 5.657], [10.077, 7.738, 11.457], [6.251, 1.048, 8.634], [8.091, 9.01, 7.94], [8.762, 5.835, 14.848], [3.432, 8.661, 8.512], [2.552, 1.123, 10.722], [1.115, 8.907, 13.193], [0.709, 1.144, 8.507], [6.518, 4.544, 10.854], [4.889, 4.062, 7.639], [9.135, 6.423, 11.461], [2.571, 5.163, 8.34], [4.986, 8.916, 6.112], [3.288, 8.882, 14.912], [1.72, 0.28, 9.583], [9.458, 10.267, 12.363], [0.806, 8.001, 5.619], [0.138, 6.085, 7.284], [6.625, 2.439, 6.489], [5.728, 6.221, 14.605], [7.703, 1.098, 10.838], [7.891, 6.734, 12.432], [8.691, 3.425, 10.22], [8.513, 6.053, 9.991], [4.952, 8.359, 10.923], [2.778, 10.134, 8.505], [0.138, 9.195, 11.892], [1.266, 2.675, 8.395], [3.678, 4.028, 8.706], [6.469, 0.862, 7.009], [6.238, 3.704, 13.736], [3.743, 9.577, 16.343], [7.417, 1.445, 13.273], [7.447, 4.266, 8.269], [7.717, 10.283, 6.953], [4.834, 8.659, 7.718], [3.55, 8.438, 5.425], [6.85, 0.145, 9.866], [1.484, 5.181, 7.114], [7.299, 7.582, 7.703], [2.176, 3.54, 12.224], [7.945, 9.525, 9.434], [4.801, 1.935, 12.283], [5.354, 0.035, 6.084], [4.803, 8.493, 12.518], [2.321, 7.546, 6.047], [0.111, 0.734, 19.778], [9.832, 2.783, 14.807], [3.832, 4.116, 23.524], [6.277, 7.611, 23.572], [2.752, 0.308, 19.557], [6.597, 5.859, 21.76], [7.714, 0.611, 22.04], [2.955, 0.529, 16.488], [3.876, 5.856, 21.563], [10.411, 7.537, 19.379], [2.639, 7.599, 19.921], [9.13, 9.358, 21.563], [7.714, 4.11, 22.046], [9.084, 7.611, 23.52], [3.831, 0.612, 23.515], [2.465, 7.608, 22.041], [6.272, 0.606, 23.565], [1.234, 7.488, 17.755], [2.15, 2.773, 17.392], [7.395, 8.434, 15.176], [9.513, 9.491, 19.456], [2.617, 4.185, 19.981], [9.078, 0.613, 23.516], [4.978, 7.312, 18.807], [6.769, 7.888, 18.282], [10.378, 5.859, 23.149], [7.449, 2.315, 18.508], [2.465, 4.11, 22.046], [5.13, 9.357, 23.143], [6.596, 2.361, 21.757], [1.35, 9.36, 21.762], [3.96, 2.386, 16.322], [10.382, 5.857, 17.425], [6.276, 4.106, 23.575], [7.907, 7.692, 19.886], [9.124, 2.364, 21.563], [5.128, 5.857, 23.151], [2.462, 0.611, 22.044], [3.875, 2.367, 21.565], [9.26, 5.836, 19.316], [7.717, 7.608, 22.045], [1.419, 0.76, 18.113], [1.346, 5.858, 21.754], [0.502, 9.487, 17.93], [5.822, 9.627, 19.243], [7.65, 6.046, 17.926], [9.221, 2.336, 19.487], [9.082, 4.116, 23.521], [3.878, 9.356, 21.559], [1.345, 2.359, 21.754], [8.046, 0.467, 19.855], [2.447, 5.778, 17.914], [10.441, 4.061, 19.287], [9.826, 0.256, 15.455], [6.823, 4.132, 18.004], [5.025, 1.822, 17.794], [10.377, 9.358, 23.15], [3.823, 5.754, 19.487], [1.027, 7.607, 23.571], [1.021, 0.611, 23.573], [5.127, 2.359, 23.15], [4.365, 5.512, 12.437], [1.025, 4.107, 23.572], [8.02, 4.234, 19.88], [3.834, 7.61, 23.514], [3.891, 9.14, 19.452], [10.376, 2.36, 23.148], [9.956, 4.764, 15.741], [2.099, 1.399, 13.603], [6.555, 0.583, 18.046], [6.601, 9.358, 21.752], [9.124, 5.861, 21.563], [5.3, 9.637, 16.728], [2.62, 6.772, 13.779], [5.646, 4.068, 16.316], [7.532, 0.95, 16.239], [1.014, 7.719, 15.703], [3.004, 8.708, 17.54], [5.088, 1.618, 14.836], [3.029, 1.937, 12.19], [1.596, 4.164, 18.474], [8.562, 3.608, 16.67], [9.909, 2.334, 12.09], [4.448, 7.087, 13.516], [2.607, 4.871, 13.476], [3.806, 4.208, 14.764], [1.068, 4.431, 14.421], [10.107, 1.779, 17.64], [7.587, 6.975, 14.187], [0.769, 2.671, 13.671], [9.123, 1.821, 16.129], [8.403, 9.734, 15.818], [5.271, 4.554, 19.053]]}, "structure_after_r2SCAN": {"cell_angstrom": [10.5, 10.5, 29.0], "elements": "Si Si O O Si O O Si O Si Si Si O O O O Si Si O O O O Si O O O O O Si O Si O O O O O Si O Si O Si O O O O O O O O O Si O Si Si Si Si O Si O O O O O Si Si O O O O O O Si O O O O O O Hf O O O O O Hf O O Hf O Hf O O Hf O O O Hf Hf O Hf Hf O O Hf O O O O Hf Hf O Hf Hf Hf O O O O Hf O O O O O O O Hf O Hf Hf O O Hf O O O O Hf Hf Hf O Hf O O O O O O O O O Ge Ga O O Ga Ga O O O Ga Ga Ge Ga O", "tags": "100111101110010111010010101001011010100111000111111010001110000100111010112212212112222221111121121222211212222121211112221111112122212121211122111111111111111111111", "positions_angstrom": [[5.411, 4.377, 14.8], [10.06, 7.42, 6.523], [2.42, 7.739, 7.662], [3.594, 8.255, 10.063], [8.707, 1.078, 12.11], [0.733, 3.427, 9.77], [5.592, 6.822, 10.49], [6.4, 3.985, 7.07], [5.703, 9.705, 10.522], [1.896, 7.883, 14.305], [6.025, 1.972, 13.419], [7.18, 6.887, 6.217], [9.618, 8.591, 7.575], [8.474, 8.888, 17.748], [2.889, 2.609, 8.586], [0.871, 9.73, 10.499], [10.127, 3.576, 10.928], [7.758, 4.599, 9.796], [6.654, 5.325, 6.127], [10.128, 4.999, 11.738], [2.307, 5.9, 5.866], [6.117, 7.909, 5.486], [5.192, 5.322, 11.003], [0.992, 3.598, 7.06], [4.151, 4.425, 10.162], [8.722, 7.001, 5.657], [10.116, 7.676, 11.4], [6.251, 1.048, 8.634], [8.091, 9.01, 7.94], [8.645, 5.1, 14.646], [3.432, 8.661, 8.512], [2.613, 1.065, 10.666], [1.19, 8.773, 13.133], [0.709, 1.144, 8.507], [6.55, 4.474, 10.854], [4.889, 4.062, 7.639], [9.173, 6.369, 11.491], [2.571, 5.163, 8.34], [4.986, 8.916, 6.112], [3.432, 8.456, 14.782], [1.721, 0.263, 9.568], [9.543, 10.199, 12.316], [0.806, 8.001, 5.619], [0.138, 6.085, 7.284], [6.625, 2.439, 6.489], [5.709, 6.022, 14.643], [7.76, 1.062, 10.804], [8.002, 6.716, 12.54], [8.734, 3.394, 10.185], [8.51, 6.021, 10.032], [4.994, 8.292, 10.908], [2.778, 10.134, 8.505], [0.202, 9.112, 11.854], [1.266, 2.675, 8.395], [3.678, 4.028, 8.706], [6.469, 0.862, 7.009], [6.264, 3.572, 13.683], [3.934, 9.145, 16.224], [7.56, 1.378, 13.23], [7.447, 4.266, 8.269], [7.717, 10.283, 6.953], [4.834, 8.659, 7.718], [3.55, 8.438, 5.425], [6.85, 0.129, 9.867], [1.484, 5.181, 7.114], [7.299, 7.582, 7.703], [2.311, 3.37, 12.157], [7.941, 9.508, 9.429], [4.978, 1.817, 12.126], [5.354, 0.035, 6.084], [4.88, 8.354, 12.501], [2.321, 7.546, 6.047], [0.419, 0.244, 19.688], [10.093, 2.259, 14.75], [4.137, 3.556, 23.396], [6.582, 7.05, 23.443], [3.076, -0.243, 19.413], [6.902, 5.298, 21.631], [8.019, 0.05, 21.911], [3.161, 0.086, 16.363], [4.181, 5.295, 21.435], [10.692, 6.984, 19.244], [2.948, 7.051, 19.794], [9.436, 8.798, 21.434], [8.019, 3.549, 21.917], [9.39, 7.05, 23.392], [4.136, 0.051, 23.386], [2.77, 7.047, 21.913], [6.577, 0.046, 23.436], [1.452, 6.983, 17.62], [2.357, 2.278, 17.293], [7.726, 7.657, 15.658], [9.818, 8.976, 19.381], [2.894, 3.661, 19.833], [9.383, 0.052, 23.388], [5.268, 6.766, 18.582], [7.084, 7.305, 18.052], [10.684, 5.298, 23.02], [7.665, 1.726, 18.432], [2.77, 3.549, 21.917], [5.435, 8.796, 23.015], [6.901, 1.8, 21.629], [1.656, 8.799, 21.633], [4.123, 1.98, 16.21], [10.552, 5.407, 17.226], [6.581, 3.545, 23.447], [8.181, 7.091, 19.717], [9.429, 1.803, 21.435], [5.433, 5.296, 23.023], [2.767, 0.05, 21.916], [4.18, 1.806, 21.436], [9.467, 5.306, 19.181], [8.022, 7.048, 21.917], [1.676, 0.275, 18.056], [1.651, 5.297, 21.626], [0.802, 8.987, 17.86], [6.101, 9.073, 19.035], [7.866, 5.418, 17.782], [9.457, 1.801, 19.367], [9.388, 3.556, 23.393], [4.183, 8.796, 21.43], [1.65, 1.798, 21.626], [8.368, -0.065, 19.788], [2.675, 5.286, 17.78], [10.674, 3.548, 19.094], [10.073, -0.326, 15.323], [6.973, 3.518, 17.913], [5.324, 1.463, 17.59], [10.682, 8.797, 23.022], [4.098, 5.238, 19.362], [1.332, 7.046, 23.443], [1.326, 0.05, 23.444], [5.432, 1.798, 23.022], [4.468, 5.412, 12.443], [1.33, 3.546, 23.443], [8.287, 3.662, 19.744], [4.139, 7.049, 23.385], [4.189, 8.582, 19.324], [10.681, 1.799, 23.02], [9.966, 4.265, 15.644], [2.337, 1.2, 13.524], [6.752, 0.062, 17.866], [6.906, 8.797, 21.623], [9.429, 5.3, 21.434], [5.496, 9.281, 16.498], [2.578, 6.552, 13.564], [5.695, 3.771, 16.266], [7.784, 0.342, 16.1], [1.087, 7.425, 15.591], [3.271, 8.198, 17.387], [5.225, 1.356, 14.662], [3.213, 1.807, 12.113], [1.837, 3.687, 18.359], [8.698, 2.984, 16.552], [9.999, 2.252, 12.005], [4.449, 6.98, 13.536], [2.648, 4.681, 13.44], [3.826, 3.981, 14.715], [1.094, 4.15, 14.332], [10.314, 1.196, 17.522], [7.621, 6.493, 14.287], [0.956, 2.413, 13.564], [9.363, 1.242, 16.008], [8.742, 9.132, 15.876], [5.571, 4.026, 19.097]]}, "run_times": ["melt and quench of 2 cells with the learned potential PET-MAD, 64 runs (165 atoms): 2,608 to 5,691 s each on 4 vCPUs (AMD EPYC, Intel Xeon).", "r²SCAN relaxation, 128 runs (165 atoms): 103 to 816 s each on 16 vCPUs (AMD EPYC, Intel Xeon).", "HSE06 single point, 4 runs (165 atoms): 396 to 759 s each on 16 vCPUs (AMD EPYC)."]}